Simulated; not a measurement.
{"formula": "EuScO3", "space_group": "Pnma", "property": "magnetic ground state among collinear orders", "method": {"name": "r²SCAN", "program": "dft", "known_error": "On compounds whose moments are Eu's in our tests, it told rightly whether a magnet has a net moment or is an antiferromagnet in 40 of 65, gave a net moment to 25 of the 51 antiferromagnets, and gave moments to all 6 that have no magnetic order. Its competing phases and elements may have used one too. Put on one zero, their energies agreed within 0.13 meV per atom in nine of ten, but about one magnetic run in fifty ended in another state."}, "notes": ["The moments are spins alone, and a site's is that within a sphere whose radius is about 0.4 of its atom's shortest bond.", "A label such as O1 counts that element's sites, in the structure's order.", "r²SCAN puts Eu's filled 4f levels too high, which narrows the gap of a compound of divalent Eu or closes it, and its volume can be 5% too small. It also binds trivalent Eu too weakly, by about 0.6 eV for each Eu atom beyond its usual error, in our test against measurement.", "Beside the open 4f shell of trivalent Ce, Eu or Yb, the gap in r²SCAN usually opens at the 4f levels, and was 4 to 8 times too narrow in our tests on five oxides."], "caution": "Some of these results are doubtful; see the notes after them.", "values": {"magnetic_order": "ferromagnetic", "kind_of_order_is_decided_in_this_method": true, "net_moment_μB_per_formula_unit": 6.0, "magnetisation_T": 1.11, "site_moments_μB": {"Eu": 5.95, "O1": -0.05, "O2": -0.06}, "list_of_orders": [{"order": "parallel spins", "energy_meV_per_magnetic_atom": 0}, {"order": "spins opposed in none of the Eu–Eu pairs at 3.94 Å, half at 4.01 Å, half at 5.35 Å and none at 5.74 Å", "energy_meV_per_magnetic_atom": 2.6}, {"order": "spins opposed in half of the Eu–Eu pairs at 3.94 Å, none at 4.01 Å, half at 5.35 Å and none at 5.74 Å", "energy_meV_per_magnetic_atom": 3.1}, {"order": "spins opposed in half of the Eu–Eu pairs at 3.94 Å, none at 4.01 Å, half at 5.35 Å and all at 5.74 Å", "energy_meV_per_magnetic_atom": 3.3}, {"order": "spins opposed in half of the Eu–Eu pairs at 3.94 Å, half at 4.01 Å, all at 5.35 Å and all at 5.74 Å", "energy_meV_per_magnetic_atom": 4.6}]}, "structure": {"cell": {"a": 5.744, "b": 7.932, "c": 5.545}, "sites": [["Eu", "4c", 0.0522, 0.25, 0.4929], ["Sc", "4a", 0, 0, 0], ["O", "4c", 0.4548, 0.25, 0.611], ["O", "8d", 0.1881, 0.555, 0.6868]], "relaxed_in": "r²SCAN", "starting_structure": "a calculated one from the Materials Project"}, "ground_state": {"method": "r²SCAN", "program": "dft", "energy_above_hull_meV_per_atom": 5}, "notes_on_the_results": {"notes": ["By their coarse meshes of k-points, the list's energies can be several meV off.", "Its Eu has a moment of about 6 μB, which marks it as trivalent, or nearly so. The real trivalent ion has no moment in its ground state, since its orbital moment, which is left out here, cancels its spin. r²SCAN also puts its one empty majority-spin 4f level at or just above the Fermi level, which closes any real gap or makes it far too narrow.", "The pairs that O bridges at over 140° are Eu–O–Eu at 5.35 Å (153°).", "This is the lowest state found from 15 collinear starts. The list's distances and energies, per Eu, are from rougher runs with fewer k-points, on the structure relaxed from parallel spins. With the full k-points, and relaxed only where that promised a gain, the best other state lies 2.6 meV per Eu higher. The list leaves out further states, from +3.5 up."]}}